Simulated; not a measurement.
{"formula": "HfZrO4", "space_group": "P2_1/c", "property": "surface energy and band edges", "of": {"face": "(1 1 -1)", "termination": "O, with HfZrO2 at 1.34 Å beneath it as cut"}, "method": {"name": "r²SCAN on a slab, with HSE06 for the band edges that are marked so", "program": "dft", "known_error": "In our tests on ten faces, ionisation energies were on average 0.4 eV off in HSE06 and 0.8 in r²SCAN, and up to 1.1 and 1.7 too low (MgO), and seven faces' affinities 0.3 and 0.4 eV off on average, and up to 0.9 and 1.2; the surface energy is untested."}, "notes": ["The band edges are the crystal's own, and leave out the face's states in the gap.", "The cut breaks 4.5 Hf–O (2.09 Å) and 4.5 Zr–O (2.10 Å) bonds per nm², for the two new faces together.", "The slab is bare and stoichiometric. A learned potential (PET-OMat) chose its cut and starting positions, from which r²SCAN relaxed it, with its middle held. A reconstruction may have been missed.", "The values leave out spin–orbit coupling.", "The remaining notes are on the crystal's structure and ground state.", "The gap in r²SCAN is typically 20 to 30% too narrow, by our tests."], "caution": "Some of these results are doubtful; see the notes after them.", "structure": {"cell": {"a": 5.834, "b": 4.853, "c": 5.833, "beta": 112.55}, "sites": [["Hf", "2a", 0, 0, 0], ["Zr", "2d", 0.5, 0, 0.5], ["O", "4e", 0.151, 0.1963, 0.3452], ["O", "4e", 0.3456, 0.6929, 0.6507]], "relaxed_in": "r²SCAN", "starting_structure": "a calculated one from the Materials Project", "slab": {"atoms": 60, "thickness_A": 17.2, "surface_cell": {"a": 6.48, "b": 7.59, "gamma": 64.7}}}, "values": {"surface_energy_J_per_m2": 1.19, "ionisation_energy_eV": 7.67, "electron_affinity_eV": 3.4, "ionisation_energy_hse06_eV": 8.43, "electron_affinity_hse06_eV": 3.06, "gap_at_face_eV": 3.74, "filled_surface_states_above_valence_top_eV": 0.23, "empty_surface_states_below_conduction_bottom_eV": 0.32, "tensile_surface_stress_averaged_over_directions_N_per_m": 0.9, "outer_atoms_move_out_from_slab_middle_A": {"O": 0.0}}, "ground_state": {"method": "r²SCAN", "program": "dft", "energy_above_hull_meV_per_atom": 52, "magnetic_order": "none"}, "notes_on_the_results": {"notes": ["Those differ slightly, which adds to the error of any difference between the runs, and can by itself fail a check.", "The surface energy isn't converged with thickness: a thinner slab gives 1.29 J/m².", "The gap at the face isn't converged with thickness: a thinner slab's is at most 3.12 eV.", "The surface stress isn't converged with thickness: a thinner slab gives 0.7 N/m.", "The remaining notes are on the crystal's structure and ground state.", "Another structure of this formula, one from the Materials Project in space group I4_1md, lies 14 meV per atom below the crystal."]}, "run_times": {"this_property": ["The learned potential PET-OMat, first guess at the structure, which DFT may not use (12 atoms): 9 s on 4 vCPUs (AMD EPYC).", "The learned potential PET-OMat, screening and relaxations of candidate slabs, 3 runs (at most 128 atoms): from 63 s (1 face) to 6.1 min (13 faces) on 16 vCPUs, summing to 8.8 min.", "r²SCAN relaxation in a fixed cell, 2 runs (36 atoms, 9 k-points, cell with vacuum): 32 s (5 steps) and 50 s (8 steps) on 4 vCPUs (AMD EPYC).", "r²SCAN relaxation in a fixed cell (60 atoms, 9 k-points, cell with vacuum, 8 steps): 25 s on 16 vCPUs (AMD EPYC).", "r²SCAN single point, 6 runs: from 6 s (12 atoms, 100 k-points) to 44 s (36 atoms, 16 k-points, cell with vacuum) on 4 vCPUs, summing to 2.0 min.", "r²SCAN single point (60 atoms, 12 k-points, cell with vacuum): 3 s on one H100 GPU.", "r²SCAN single point with band energies, 3 runs (cell with vacuum): from 37 s (36 atoms, 20 k-points, bands at 28 k-points) to 77 s (60 atoms, 16 k-points, bands at 38 k-points) on 16 vCPUs (AMD EPYC), summing to 2.8 min.", "HSE06 single point with band energies (12 atoms, 36 k-points, bands at 2 k-points): 16 s on 16 vCPUs (AMD EPYC).", "r²SCAN single point with band energies, 2 runs (12 atoms, bands at 1 k-point): 4 s (36 k-points) and 4 s (75 k-points) on 4 vCPUs (AMD EPYC).", "HSE06 single point (36 atoms, 4 k-points, cell with vacuum): 4.4 min on 16 vCPUs (AMD EPYC).", "r²SCAN single point, 3 runs (cell with vacuum): from 17 s (36 atoms, 20 k-points) to 33 s (60 atoms, 16 k-points) on 16 vCPUs (AMD EPYC), summing to 68 s.", "r²SCAN single point, 3 runs (cell with vacuum): from 19 s (24 atoms, 9 k-points) to 34 s (36 atoms, 9 k-points) on 4 vCPUs (AMD EPYC), summing to 78 s.", "r²SCAN relaxation in a fixed cell, 3 runs (cell with vacuum): from 13 s (24 atoms, 12 k-points, 5 steps) to 34 s (60 atoms, 9 k-points, 6 steps) on 16 vCPUs (AMD EPYC), summing to 70 s.", "HSE06 single point, 2 runs (9 k-points, cell with vacuum): 31 s (24 atoms) and 52 s (36 atoms) on 16 vCPUs (AMD EPYC).", "Together these used 5.8 vCPU-hours and 3 s of an H100.", "These runs were for 3 cuts of its faces together."]}}